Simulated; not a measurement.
{"step": "Al(C2H5)F2* → AlF2* + C2H5*", "face": "Al₃Ti(110)", "about": "Part of a network of reactions for the thermal atomic layer deposition of Al3Ti on itself. The slab was cut from the crystal at rev-vdW-DF2's lattice (a = 3.833, c = 8.610 Å), and is 8.1 Å thick, with its lowest 57% of atoms held and Al outermost. In rev-vdW-DF2 it had the lowest surface energy of 23 endings of 9 low-index faces that aren't polar, each in its smallest cell, at chemical potentials midway between those of the film's equilibria with its two neighbouring solids. In rev-vdW-DF2's tests of this slab with Cl, CO and an adatom, a finer k-mesh than the energies' moved an energy of adsorption by up to 0.03 eV (1.9%), a wider cell (where the site was the same) by 0.007 eV (0.5%), and more held layers by 0.07 eV (4.5%), where the percentages are of those energies' mean size.", "method": "Plane-wave PAW DFT in our DFT code. rev-vdW-DF2 made the structures and vibrations, from starts that learned potentials proposed, and r²SCAN+rVV10, optB88-vdW and RPBE are single points on those structures. optB88-vdW is close kin to rev-vdW-DF2, so their agreement shows little, and RPBE has no dispersion, so it binds large fragments too weakly. A star marks what is adsorbed. Each fragment is alone in its cell on a clean face, where a film that grows is crowded and rough. Energies are electronic, with no zero-point energy unless they say so. The slab is Al66Ti18, with its lowest 48 atoms held, in a cell of 1.40 nm² by 25 Å, with a dipole correction. Its k-mesh is 2×2 shifted for structures and 3×3 shifted for energies, which are extrapolated from a Gaussian smearing of 0.2 eV. Each energy had a search for lower electronic states. rev-vdW-DF2's also tested for a magnet, and the other methods have spin only where it found one. Wavenumbers are with the slab held still, so by the reduced mass the stretch of a bond to one of its atoms is too low, by up to about half where that atom is much the lighter. Reactants and products are each at their lowest found, and apart, from runs that aren't among those timed here. Free molecules and solids were relaxed in rev-vdW-DF2 too, in cells and meshes of their own, and each method has one cutoff for them and the slab. Atoms count as bonded within 1.22 times the sum of their covalent radii plus 0.1 Å, and hollows of different stacking aren't told apart.", "search": "The learned potential PET-MAD began 18 scans and 40 guesses with the bonds half made, and refined the lowest, which it also tried at 24 other places. Another learned potential climbed from 32 copies of the lowest tops. DFT tried 2 of the lowest paths, and a lower one may exist. Moves between sites and conformers are taken to be faster than the step. One calculator jumped between all these structures, which is the likely cause of any warning on its trajectory's energy.", "known_errors": ["Against 15 barriers of small molecules on Ru, Rh, Ir and NiAl, derived from measurements (three are those of functionals that match molecular beams, one of them RPBE), the mean absolute error was 0.41 eV (46% of the mean size) in rev-vdW-DF2, 0.50 (55%) in r²SCAN+rVV10, 0.35 (39%) in optB88-vdW and 0.16 (18%) in RPBE. On average rev-vdW-DF2 put the 7 from the gas 0.56 eV (77%) too low, the 5 splittings on the surface 0.29 eV (31%) too low and the 3 recombinations 0.28 eV (22%) too high. In rev-vdW-DF2, 29 differences between them of over 0.2 eV (0.87 on average) were 58% off, and 86% had the right sign. So rev-vdW-DF2 missed our pass mark (0.2 eV and 25%, with differences under 50% off and 85% right in sign). RPBE met it. Trends between faces are barely tested. No measured case had a halogen, a precursor or a large ligand, or was on Mo or a silicide.", "In all 26 whole reactions that were checked against tabulated enthalpies (of metal halides, carbonyls and RuO₄), all four methods put the way from the gaseous precursor to the film too far uphill, by a mean 1.6 to 1.9 eV a molecule (47% to 57% of the mean size). Their spread doesn't show this error, and how it's shared among the steps is unknown.", "A random 162 steps were searched again on PET-MAD alone, about three times as hard and from another seed. In rev-vdW-DF2 its top was over 0.1 eV lower (about 14% of a typical barrier) in 24, and that much higher in 11. Only 10 of the lower ones were converged saddles that lead to the products, and those were at most 0.5 eV lower.", "As a test of the program alone, VASP made r²SCAN+rVV10 single points on the same structures for 1099 steps of smaller fragments without spin. Its barriers differed from our DFT code's by a mean 0.004 eV (0.6% of their mean size), and by at most 0.03."], "outcome": "The top is a saddle that was converged on DFT's forces, with a negative curvature along its mode. DFT relaxations from its two sides gave the structures before and after it. Those could stop at 0.05 eV/Å, so either may be a shelf and no true minimum.", "top_above_the_reactants_eV": {"rev-vdW-DF2": 0.5, "r²SCAN+rVV10": 0.52, "optB88-vdW": 0.53, "RPBE": 0.53, "range": "0.03 eV, 6% of their mean size (0.03 eV without RPBE)"}, "top_above_the_free_molecule_eV": {"rev-vdW-DF2": -1.42, "r²SCAN+rVV10": -1.66, "optB88-vdW": -1.42, "RPBE": -0.61, "range": "1.05 eV, 82% of their mean size (0.24 eV without RPBE)", "signs": "agree"}, "reaction_energy_eV": {"rev-vdW-DF2": 0.52, "r²SCAN+rVV10": 0.62, "optB88-vdW": 0.54, "RPBE": 0.41, "range": "0.21 eV, 40% of their mean size (0.10 eV without RPBE)", "signs": "agree"}, "rates": {"about": "By transition-state theory, at kT/h over the highest in free energy of the top and the two sides, with no tunnelling, diffusion or count of equivalent paths. Where two fragments meet, a constant is per site, and is to be multiplied by both coverages. The adsorbate's atoms vibrate harmonically on a rigid slab, with imaginary modes and those under 50 cm⁻¹ raised to that, which understates the entropy of what is loosely bound.", "°C": [200, 300, 400], "forward": {"rev-vdW-DF2_zero_point_change_to_the_top_eV": -0.01, "rev-vdW-DF2_prefactor_over_the_top_at_300_°C_per_s": "3.4e+12", "log10_rate_constant_per_s": {"rev-vdW-DF2": [7.3, 8.2, 8.9], "r²SCAN+rVV10": [7.0, 8.0, 8.7], "optB88-vdW": [7.0, 7.9, 8.6], "RPBE": [6.9, 7.9, 8.6], "range": [0.4, 0.3, 0.3], "range_without_RPBE": [0.3, 0.3, 0.3]}}, "backward": {"rev-vdW-DF2_zero_point_change_to_the_top_eV": 0.01, "rev-vdW-DF2_prefactor_over_the_top_at_300_°C_per_s": "5.6e+11", "log10_rate_constant_per_s": {"rev-vdW-DF2": [12.0, 11.9, 11.9], "r²SCAN+rVV10": [12.8, 12.6, 12.4], "optB88-vdW": [11.8, 11.8, 11.8], "RPBE": [10.5, 10.7, 10.8], "range": [2.3, 1.9, 1.6], "range_without_RPBE": [1.0, 0.8, 0.6]}}, "from_the_gas": {"about": "Of an ideal gas that is trapped at every collision, and then either leaves or takes this step, on 15 sites a nm².", "collisions_per_site_and_s_at_10_Pa": [8300.0, 7600.0, 7000.0], "log10_chance_per_collision": {"rev-vdW-DF2": [0.0, 0.0, 0.0], "r²SCAN+rVV10": [0.0, 0.0, 0.0], "optB88-vdW": [0.0, 0.0, 0.0], "RPBE": [-0.1, -0.6, -1.1], "range": [0.1, 0.6, 1.1], "range_without_RPBE": [0.0, 0.0, 0.0]}}}, "in_rev-vdW-DF2": {"apart": {"Al(C2H5)F2*": "Al to 4 Al and 1 Ti; F to 1 Al (×2)", "AlF2*": "Al to 4 Al and 1 Ti; F to 1 Al", "C2H5*": "C to 1 Al"}, "along_the_path": {"before": {"eV_against_the_top_on_the_structures_mesh": -0.01, "parting_Al1–C2_Å": 2.3, "bonded": "Al to 3 Al and 1 Ti; C to 1 Al; F to 1 Al"}, "top": {"eV_against_the_top_on_the_structures_mesh": 0.0, "parting_Al1–C2_Å": 2.67, "bonded": "Al to 4 Al and 1 Ti; C to 1 Al; F to 1 Al"}, "after": {"eV_against_the_top_on_the_structures_mesh": 0.0, "parting_Al1–C2_Å": 2.97, "bonded": "Al to 4 Al and 1 Ti; C to 1 Al; F to 1 Al"}}, "at_the_top": {"bonds_to_the_slab_Å": {"Al1–Ti(s)": [2.66], "Al1–Al(s)": [2.71, 2.73, 3.06, 3.13], "C2–Al(s)": [2.08], "F10–Al(s)": [1.91]}, "own_bonds_Å": {"C2–C5": 1.53, "Al1–F9": 1.68, "Al1–F10": 1.85}, "bader_charge_e": -1.36, "bader_charges_e": {"Al1": 1.21, "C2": -0.69, "C5": 0.03, "F9": -0.89, "F10": -0.96}, "work_function_eV": {"clean": 4.3, "with_it": 4.58}, "d_band_centre_of_the_bonded_atoms_when_clean_eV": 1.23, "largest_move_of_a_slab_atom_Å": 0.23, "wavenumbers_cm-1": "28i 61 80 93 102 155 171 200 210 231 237 327 396 467 564 770 880 941 982 1163 1200 1357 1397 1416 1444 2868 2896 2946 2960 2987", "structure_Å": "Al1 0.00 0.00 1.38; C2 -1.57 1.96 2.30; H3 -0.73 1.62 2.92; H4 -1.54 3.06 2.41; C5 -2.87 1.40 2.89; H6 -2.94 1.59 3.98; H7 -2.97 0.32 2.74; H8 -3.77 1.88 2.44; F9 -0.33 -0.85 2.79; F10 1.31 1.22 1.83; Ti(s) -0.05 -0.24 -1.27; Al(s) -1.44 -2.39 -0.03; Al(s) 1.40 1.94 0.07; Al(s) 1.31 -2.38 -0.03; Al(s) -1.48 1.96 0.22"}}, "notes": ["No barrier was sought between the gas and its adsorbed state.", "In r²SCAN+rVV10 the top lies below the reactants or the products, so the barrier is only the rise to the higher of those."], "run_times": ["a search for a fragment's poses with the learned potential PET-MAD (94 atoms): 561 s on 16 vCPUs (AMD EPYC).", "a search for a step's saddles with the learned potential PET-MAD (94 atoms): 1,108 s on 16 vCPUs (AMD EPYC).", "rev-vdW-DF2 search for a saddle and its ends in our DFT code, with the learned potential PET-MAD choosing the steps, 2 runs (94 atoms): 113 to 1,085 s each on 16 vCPUs (Intel Xeon).", "rev-vdW-DF2 relaxation of a slab in our DFT code (84 atoms): 22 s on 16 vCPUs (AMD EPYC).", "rev-vdW-DF2 single point on a slab in our DFT code, with a search for lower electronic states, 3 runs (84 to 94 atoms): 16 to 464 s each on 16 vCPUs (AMD EPYC, Intel Xeon).", "r²SCAN+rVV10 single point on a slab in our DFT code, with a search for lower electronic states, 2 runs (84 to 94 atoms): 87 to 100 s each on 16 vCPUs (AMD EPYC).", "optB88-vdW single point on a slab in our DFT code, with a search for lower electronic states, 2 runs (84 to 94 atoms): 23 to 42 s each on 16 vCPUs (AMD EPYC).", "RPBE single point on a slab in our DFT code, with a search for lower electronic states, 2 runs (84 to 94 atoms): 21 to 90 s each on 16 vCPUs (AMD EPYC, Intel Xeon).", "searches for saddles and their ends with a learned potential, and not DFT (94 atoms): 40 s on one shared H100.", "rev-vdW-DF2 force constants of an adsorbate by finite differences in our DFT code, 2 runs (94 atoms): 295 to 402 s each on 16 vCPUs (AMD EPYC)."]}